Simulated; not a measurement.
{"formula": "BaNi2Rh", "space_group": "R3m", "property": "plasma frequency and Fermi velocity", "method": {"name": "r²SCAN", "program": "The DFT code and BoltzTraP2 26.3.1", "known_error": "In our tests on 28 metals, its plasma frequencies missed the measured ones by 13% in the median and were mostly too high, most of all in the magnets Fe and FeSn, at 1.7 and 2.6 times the measured."}, "notes": ["BoltzTraP2 interpolated the bands from 16779 irreducible k-points. The sums over the Fermi surface are at 300 K, without spin–orbit coupling. The plasma frequency is Drude's, unscreened. All electrons are taken to have one mean free path λ, which isn't calculated. Correlations that make electrons heavier are left out.", "These are the figures of the magnetic order that is given, and can change much with that order."], "caution": "The crystal's structure or ground state is in some doubt; see the notes after the results.", "structure": {"cell": {"a": 4.215, "c": 16.351}, "sites": [["Ba", "3a", 0, 0, 0], ["Ni", "3a", 0, 0, 0.1787], ["Ni", "3a", 0, 0, 0.5008], ["Rh", "3a", 0, 0, 0.8192]], "relaxed_in": "r²SCAN", "starting_structure": "a calculated one from the Alexandria database"}, "values": {"plasma_frequency_eV": 2.09, "rms_fermi_velocity_1e5_m_per_s": 2.21, "resistivity_times_mean_free_path_1e-16_ohm_m2": 31.3, "lowest_plasma_frequency_eV": 0.75, "highest_plasma_frequency_eV": 2.5, "resistivity_times_mean_free_path_along_best_axis_1e-16_ohm_m2": 22.0, "resistivity_times_mean_free_path_along_worst_axis_1e-16_ohm_m2": 205}, "ground_state": {"method": "r²SCAN", "program": "dft", "energy_above_hull_meV_per_atom": 58, "magnetic_order": "antiferromagnetic", "kind_of_order_is_decided_in_this_method": false}, "notes_on_the_results": {"notes": ["The plasma frequency is 2.50 eV in the ab plane and 0.75 along c, with a root mean square of 2.09. On their own k-mesh, these sums have 0.72 states per eV and atom at the Fermi level.", "The resistivity times λ is 22.0 × 10⁻¹⁶ Ω m² in the ab plane and 205 along c, with a harmonic mean of 31.3.", "The remaining notes are on the crystal's structure and ground state.", "Another structure of this formula, one from Alexandria in space group R-3m, lies 12 meV per atom below the crystal.", "The magnetic order is undecided, since the lowest states are too close to rank with confidence. DFT often gives a metal weak moments that the real one lacks, so this one's may not be real."]}, "run_times": {"this_property": ["r²SCAN single point with band energies, 60 runs (8 atoms, 1,352 k-points, spin-polarised): from 15 s (bands at 66 k-points) to 3.3 min (bands at 559 k-points) on 16 vCPUs, summing to 2.0 h.", "BoltzTraP2, band interpolation and Boltzmann transport, 5 runs (8 atoms, 18 bands): from 6 s (66 irreducible k-points) to 44 s (2,520 irreducible k-points) on 4 vCPUs (Intel Xeon), summing to 77 s.", "BoltzTraP2, band interpolation and Boltzmann transport, 2 runs (8 atoms, 18 bands): 4.4 min (7,600 irreducible k-points) and 48 min (16,779 irreducible k-points) on 32 vCPUs (AMD EPYC).", "Together these used 60 vCPU-hours."]}}